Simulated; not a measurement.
{"formula": "CrP3O9", "space_group": "P2_1/c", "property": "band gap and magnetic moments under pressure", "method": {"name": "r²SCAN+U (U = 1 eV on Cr), from cells of slightly less and more volume with the shape and atoms relaxed, at 0 K", "program": "dft", "known_error": "In our tests of r²SCAN on nine mostly stiff crystals without moments, the gap's dE/d ln V was on average 1.0 eV from the measured one and its dE/dP 7 meV per GPa, though a soft crystal's error per GPa can be many times that, and those tests say nothing of a magnet's slopes."}, "notes": ["The remaining notes are on the crystal's structure and ground state.", "In our tests on oxides, the gap in r²SCAN with a U missed measured ones by 0.5 eV on average, and was about as often too wide as too narrow.", "r²SCAN+U can choose the wrong magnetic order, or give one to a crystal that really has none."], "caution": "The crystal's structure or ground state is in some doubt; see the notes after the results.", "values": {"gap_slope_with_pressure_meV_per_GPa": 66.6, "gap_slope_with_log_volume_eV": -3.57, "least_direct_gap_slope_with_log_volume_eV": -3.57, "log_moment_slope_with_log_volume": 0.01, "hydrostatic_bulk_modulus_GPa": 53.5}, "structure": {"cell": {"a": 6.249, "b": 15.288, "c": 8.342, "beta": 105.94}, "sites": [["Cr", "4e", 0.1181, 0.1371, 0.376], ["P", "4e", 0.1498, 0.0444, 0.7208], ["P", "4e", 0.2067, 0.1609, 0.0161], ["P", "4e", 0.4126, 0.6127, 0.208], ["O", "4e", 0.0531, 0.0111, 0.3397], ["O", "4e", 0.0666, 0.1533, 0.1339], ["O", "4e", 0.1621, 0.0744, 0.9051], ["O", "4e", 0.1729, 0.1221, 0.6193], ["O", "4e", 0.183, 0.2377, 0.9047], ["O", "4e", 0.1976, 0.6595, 0.1442], ["O", "4e", 0.3698, 0.5138, 0.2536], ["O", "4e", 0.4339, 0.1124, 0.4002], ["O", "4e", 0.4648, 0.1518, 0.113]], "relaxed_in": "r²SCAN+U (U = 1 eV on Cr)", "starting_structure": "a measured one from the Crystallography Open Database"}, "ground_state": {"method": "r²SCAN+U", "program": "dft", "energy_above_hull_meV_per_atom": 0, "band_gap_eV": 3.73, "magnetic_order": "antiferromagnetic", "kind_of_order_is_decided_in_this_method": false}, "notes_on_the_results": {"notes": ["With 2% less and more volume (steps of 0.02 in ln V), and the shape and atoms relaxed, in the same magnetic order, the pressure changes by +1.09 and −1.05 GPa, which is a bulk modulus of 53.5 GPa. Each 1% of volume changes a by 0.23%, b by 0.43% and c by 0.29%, and the angles too.", "The r²SCAN+U gap changes by +70 meV when squeezed and by −73 meV when stretched, so dE/d ln V is −3.57 eV and dE/dP is 66.6 meV per GPa.", "The gap stays direct, so the least direct gap has nearly the same slope.", "The integral of the spin density's size, which is 0.24 μB per atom, changes by −0.03% when squeezed and by +0.03% when stretched, so d ln m/d ln V is 0.01.", "The remaining notes are on the crystal's structure and ground state.", "The magnetic order is undecided, since the lowest states are too close to rank with confidence.", "The gap depends on the order: in r²SCAN+U and on the same k-points, another state, with a net moment of 3.0 μB per formula unit, has a gap that is 0.07 eV narrower."]}, "run_times": {"this_property": ["r²SCAN+U relaxation in a fixed cell, 7 runs (52 atoms, 60 k-points, spin-polarised): from 2.3 min (4 steps) to 4.3 min (6 steps) on 16 vCPUs (AMD EPYC), summing to 26 min.", "r²SCAN+U single point with band energies, 3 runs (52 atoms, 60 k-points, bands at 46 k-points, spin-polarised): 1.9 to 2.2 min each on 16 vCPUs (AMD EPYC), summing to 6.0 min.", "Together these used 8.6 vCPU-hours."]}}